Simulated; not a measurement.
{"formula": "GdCrTeO6", "space_group": "P-31c", "property": "Bader charges", "method": {"name": "r²SCAN+U (U = 1 eV on Cr), with Bader's analysis of the density", "program": "our DFT code", "known_error": "In our tests on over 100 crystals, our DFT code's and VASP's mean charges of an element differed by 0.01 e in the median, and by about 0.3 e at most, in perchlorates, where our DFT code's match a calculation with all the electrons."}, "notes": ["A Bader charge is not an oxidation state: in a salt it's usually smaller, and in an alloy it also counts how the atoms share the space.", "Our own script averages the atoms' charges, and gives any maximum of the density on a bond between two like atoms of a non-metal or metalloid to those atoms.", "The values leave out spin–orbit coupling.", "The remaining notes are on the crystal's structure and ground state.", "In our tests on oxides, the gap in r²SCAN with a U missed measured ones by 0.5 eV on average, and was about as often too wide as too narrow.", "r²SCAN+U can choose the wrong magnetic order, or give one to a crystal that really has none."], "caution": "The crystal's structure or ground state is in some doubt; see the notes after the results.", "structure": {"cell": {"a": 5.137, "c": 9.899}, "sites": [["Gd", "2b", 0, 0, 0], ["Cr", "2c", "1/3", "2/3", 0.25], ["Te", "2d", "2/3", "1/3", 0.25], ["O", "12i", 0.0089, 0.3684, 0.6418]], "relaxed_in": "r²SCAN+U (U = 1 eV on Cr)", "starting_structure": "a calculated one from the Materials Project"}, "values": {"mean_charges_e": {"Gd": 2.3, "Cr": 1.89, "Te": 3.43, "O": -1.27}, "mean_basin_volumes_Å3": {"Gd": 15.0, "Cr": 7.7, "Te": 8.4, "O": 13.7}}, "ground_state": {"method": "r²SCAN+U", "program": "our DFT code", "energy_above_hull_meV_per_atom": 0, "magnetic_order": "antiferromagnetic"}, "notes_on_the_results": {"notes": ["The remaining notes are on the crystal's structure and ground state.", "Learned potentials relaxed some other structures of this formula and put them higher, and DFT didn't calculate them, so one may still be lower."]}, "run_times": {"this_property": ["Our DFT code, r²SCAN+U single point with Bader charges (36 atoms, 128 k-points, spin-polarised): 2.6 min on 16 vCPUs (AMD EPYC)."]}}